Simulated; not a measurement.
{"property": "capture of carriers at a defect's level", "host": "monoclinic HfO₂", "formula": "HfO2", "space_group": "P2_1/c", "defect": "Mg on a site of Hf next to an interstitial Cu", "symbol": "Mg_Hf–Cu_i", "level": "(+1/0)", "series": ["Capture at the levels of Mg_Hf–Cu_i in monoclinic HfO₂", "Capture at the (+1/0) level of Mg_Hf in monoclinic HfO₂, alone and with a neighbouring defect", "Capture at the (+1/0) level of Cu_i in monoclinic HfO₂, alone and with a neighbouring defect"], "method": "Every value is calculated by DFT, and not measured, in our plane-wave PAW DFT code. Each is under its method's name: the screened hybrid HSE06; DD-r²SCAN, which is r²SCAN with a share of 1/ε∞ = 0.22 of unscreened exact exchange; the middle-range hybrid HISS; or plain r²SCAN, whose gap is too narrow. The cell has 144 sites, on r²SCAN's lattice, with one mean-value k-point and smooth cutoffs centred on 510 eV (HSE06 and HISS) and 540 eV (DD-r²SCAN and r²SCAN). Each charge's start came from a search of many sites, shapes and spins in r²SCAN and HSE06, on an earlier build. HSE06 relaxed those starts. To find two states that a downhill path joins, one charge's structure is then given the other charge and relaxed. Each method relaxed both states at those spins, and followed each along the line through the minima, with closed shells kept unpolarised. Lower electronic states were searched for at both minima's structures, and not at the other points. The points take a looser SCF tolerance than the default, which moved a test's energy by under 0.2 meV. Where the carrier leaves its orbital on the defect, the difference of the two curves is extended as a straight line. Levels have Kumagai and Oba's correction (Phys. Rev. B 89, 195205), and count from that method's own band edges. The ions beyond the cell are added, as a second vibration that a point charge displaces, to the relaxation energies, Huang–Rhys factors, light, barriers and cross-sections. Cross-sections follow Alkauskas, Yan and Van de Walle (Phys. Rev. B 90, 075202), on each method's anharmonic curves. All take HSE06's electron–phonon coupling with the bands within 26 meV of the edge, uncorrected for the cell's charge, and a point charge's Sommerfeld factor at HSE06's harmonic mean mass. That analysis is by our own code. There is no spin–orbit coupling, dispersion term, vibrational entropy or narrowing of the gap by vibrations.", "lab_check": {"result": "This kind missed most of the marks that were set before it was compared with measurements. Only its levels passed. The figures are HSE06's, mostly for Si, Ge and GaN, and no gate oxide or silicon nitride was checked.", "levels": "Passed in HSE06 and DD-r²SCAN, and missed in the other two. 55 of 57 were found, and missed by 0.13 eV on average (10% of the gap), and by up to 0.67. DD-r²SCAN's missed by 0.13, HISS's by 0.18 and r²SCAN's by 0.28. Differences within a host missed by 0.14 eV, which is 90% of their mean size, though those over 0.2 eV had the right sign in 93% of pairs. The only three in oxides (Ga₂O₃ and ZnO) were all about 0.4 eV too shallow (34 to 71% of their depth). HSE06's gaps of GaN and AlN are 8% too narrow, and the other hybrids' 5 to 16% too wide. Oxides' gaps may be further off.", "relaxation_energies": "Missed. 20 were too large by 0.17 eV on average (53% of the measured mean), as an offset and not a factor, and the other hybrids' were larger still. In GaN about 0.07 eV of that comes from how the measured ones are defined. Changes within a host were good to 28%, and those over 0.1 eV had the right sign in 96% of pairs. Ten phonon energies were 37% too low, largely as they leave out the ions beyond the cell.", "light": "Missed. All 16 energies were too low, by 0.45 eV on average (17%; DD-r²SCAN's missed by 12% and HISS's by 11%) and by up to 1.3 in ZnO, though changes over 0.2 eV within a host all had the right sign. Ten widths in GaN were within 11% on average, but their order was unreliable.", "cross_sections": "Missed badly. 30 of 44 got a value. The 16 that release under three times their relaxation energy were off by a median factor of 10, and by up to 10⁵. The other 14 were off by a median factor of about 6,000, and by up to 10¹⁰ or more, nearly all too low, as were all 7 at attractive centres.", "barriers": "Missed. The cross-sections' own had a value for only 11, which missed by 0.02 eV on average, or as much as their size. Of the 16 classical barriers on the curves, 8 were under 0.1 eV, and the rest were 0.12 to 2.3 eV. So a high barrier or a small cross-section here doesn't show that the real capture is slow."}, "known_error": "A random sample, of 69 levels of 25 defects, was repeated in HSE06 in a cell about twice as large, at one k-point. In gaps over 2 eV the levels moved by 0.3% of the gap on average, the relaxation energies by 1.5% of their mean and the barriers by 5% of theirs. In narrower gaps those were 1.3%, 7% and 27%, the last mostly in a few cases. Cross-sections typically moved under twofold, but at worst by over 10⁵ (in Ge). By the later, fuller set of those repeats, about one in nine distances between the minima, and one in seven Huang–Rhys factors, moved by 10% or more. Searching 26 crossings in all coordinates changed their barriers by about 20% of their mean, and lowered 5 by over 0.1 eV. In a small cell, VASP's HSE06 repeated 172 sums of the two relaxation energies to 0.3% of their mean in the wider gaps, and to 0.5% in the narrower. In one more it ended in another electronic state, and was 55% higher. A barrier that rests on an extended curve is rough. Searching 61 defects again, with three times the random moves, found a lower state at 7 of their 183 stable charges (4%).", "definitions": "Q is the mass-weighted distance along the straight line from the higher charge's minimum (x = 0) to the lower's (x = 1). A charge's relaxation energy is its energy at the other's structure above its own minimum. Its phonon energy is from the cell's curvature along Q about that minimum, and its Huang–Rhys factor counts the phonons in its relaxation. A barrier on the curves is the least classical energy at which the two states meet, with the carrier at its band's edge. Tunnelling or a crossing off the line can make a real activation energy far lower, and a repulsive centre's field adds to it. Marcus's is (released − λ)²/4λ, for the mean relaxation energy λ, where the two are within twofold. A capture is inverted if it releases more than the final charge's relaxation energy. Light's energies are vertical ones, between the level and that band's edge. They're given where they lie in the gap and both charges keep the carrier on the defect, and don't show that it glows. A width is at half height, for a Gaussian. It takes one vibration along the line for all those in the cell, and so is narrower than they would give wherever soft and stiff ones both take part. A cross-section is for direct capture by many phonons alone, into one final structure, and is the coefficient over √(3kT/m), with the density-of-states mass. It leaves out capture through excited or hydrogen-like states, other vibrations, Auger capture and light, so a real one can be far larger. The carrier is taken to be in its band, though many oxides trap holes by themselves. A host's atom between the sites, with an empty site beside it, has sometimes just swung aside by about 1 Å, with its bonds whole. A small v is a vacancy.", "notes_with_values_in_HSE06_unless_they_name_another_method": ["In this host HSE06 traps a hole with no defect, about 0.11 eV from its band's edge. So a defect binds one only by as much as its level is deeper than that."], "band_gap_eV": {"HSE06": 5.72, "DD-r²SCAN": 6.58, "HISS": 6.58, "r²SCAN": 4.59}, "level_above_valence_band_eV": {"HSE06": 1.14, "DD-r²SCAN": 1.44, "HISS": 1.43, "r²SCAN": 0.83}, "distance_between_the_minima_u½Å": {"HSE06": 2.18, "DD-r²SCAN": 2.19, "HISS": 2.2, "r²SCAN": 2.06}, "longest_move_of_an_atom_Å": {"HSE06": 0.11, "DD-r²SCAN": 0.11, "HISS": 0.11, "r²SCAN": 0.11}, "part_of_each_relaxation_energy_from_ions_beyond_the_cell_eV": 0.28, "states": [{"charge": 1, "net_spin_μB": 0, "structure_in_HSE06": "One Mg lies 0.38 Å from a 7-fold site of Hf, with 7 O at 2.02 to 2.59 Å and 1 Cu at 2.51 Å. One Cu lies between the sites, with 4 O at 1.79 to 1.83 Å, 1 Mg at 2.51 Å and 1 Hf at 2.65 Å. Those two atoms are 2.51 Å apart.", "relaxation_energy_eV": {"HSE06": 1.06, "DD-r²SCAN": 1.11, "HISS": 1.19, "r²SCAN": 0.85}, "phonon_energy_meV": {"HSE06": 39, "DD-r²SCAN": 40, "HISS": 42, "r²SCAN": 36}, "Huang_Rhys_factor": {"HSE06": 23.0, "DD-r²SCAN": 24.0, "HISS": 25.0, "r²SCAN": 19.0}}, {"charge": 0, "net_spin_μB": 1, "structure_in_HSE06": "One Mg lies 0.39 Å from a 7-fold site of Hf, with 6 O at 2.01 to 2.31 Å and 1 Cu at 2.45 Å. One Cu lies between the sites, with 5 O at 1.90 to 2.41 Å, 1 Mg at 2.45 Å and 1 Hf at 2.65 Å. Those two atoms are 2.45 Å apart.", "relaxation_energy_eV": {"HSE06": 1.17, "DD-r²SCAN": 1.21, "HISS": 1.29, "r²SCAN": 1.0}, "phonon_energy_meV": {"HSE06": 38, "DD-r²SCAN": 39, "HISS": 40, "r²SCAN": 37}, "Huang_Rhys_factor": {"HSE06": 26.0, "DD-r²SCAN": 27.0, "HISS": 28.0, "r²SCAN": 23.0}}], "electron_capture": {"reaction": "Mg_Hf–Cu_i(+1) + e⁻ → Mg_Hf–Cu_i(0)", "centre": "attractive", "energy_released_eV": {"HSE06": 4.58, "DD-r²SCAN": 5.14, "HISS": 5.15, "r²SCAN": 3.76}, "barrier_on_the_curves_eV": {"DD-r²SCAN": "over 2.5", "HISS": "over 2.5"}, "Marcus's_barrier_eV": {"HSE06": "over 2.5", "DD-r²SCAN": "over 2.5", "HISS": "over 2.5", "r²SCAN": 2.15}, "emitted_light_eV": {"HSE06": 3.42, "DD-r²SCAN": 3.93, "HISS": 3.86, "r²SCAN": 2.75}, "its_width_at_0_K_eV": {"HSE06": 0.58, "DD-r²SCAN": 0.59, "HISS": 0.62, "r²SCAN": 0.54}, "absorbed_light_that_frees_the_carrier_eV": {"HSE06": 5.65, "DD-r²SCAN": 6.25, "HISS": 6.34}, "doubts_on_the_cross_section": "In HSE06 the capture releases over three times its relaxation energy, where one vibration gives far too little, and other routes usually take over. The coupling along the line is very weak, as it is where symmetry forbids it, so other vibrations, or a band just past the edge, may carry the capture. An attractive centre often captures much faster through its hydrogen-like states.", "direct_multiphonon_cross_section_at_300_K_cm²": {"HSE06": "under 1e-24", "DD-r²SCAN": "under 1e-24", "HISS": "under 1e-24", "r²SCAN": "under 1e-24"}, "in_HSE06": {"coupling_eV_per_u½Å": 0.0025, "coupling_taken_at": "Mg_Hf–Cu_i(0)", "Sommerfeld_factor_at_300_K": 10.0}}, "hole_capture": {"reaction": "Mg_Hf–Cu_i(0) + h⁺ → Mg_Hf–Cu_i(+1)", "centre": "neutral", "energy_released_eV": {"HSE06": 1.14, "DD-r²SCAN": 1.44, "HISS": 1.43, "r²SCAN": 0.83}, "barrier_on_the_curves_eV": {"HSE06": 0.0, "DD-r²SCAN": 0.03, "HISS": 0.01, "r²SCAN": 0.0}, "Marcus's_barrier_eV": {"HSE06": 0.0, "DD-r²SCAN": 0.02, "HISS": 0.01, "r²SCAN": 0.0}, "emitted_light_eV": {"HSE06": 0.07, "DD-r²SCAN": 0.33, "HISS": 0.23}, "absorbed_light_that_frees_the_carrier_eV": {"HSE06": 2.3, "DD-r²SCAN": 2.65, "HISS": 2.72, "r²SCAN": 1.83}, "doubts_on_the_cross_section": "A value over 1.4e-14 cm² passes what s-wave scattering allows at 300 K, so it only shows that the capture is very fast.", "direct_multiphonon_cross_section_at_300_K_cm²": {"HSE06": 1.4e-14, "DD-r²SCAN": 7.7e-15, "HISS": 1.1e-14, "r²SCAN": 1.5e-14}, "its_range_among_the_hybrids_in_decades": 0.3, "in_HSE06": {"coupling_eV_per_u½Å": 0.028, "coupling_taken_at": "Mg_Hf–Cu_i(+1)", "Sommerfeld_factor_at_300_K": 1.0, "coefficient_at_300_K_cm³_per_s": 9.6e-08, "cross_section_cm²": {"150 K": 2.2e-14, "450 K": 1.1e-14}, "its_activation_energy_near_300_K_eV": -0.02}}, "agreement_between_methods": {"the_level_lies": {"in the gap's lower half": "HSE06, DD-r²SCAN, HISS and r²SCAN"}, "the_lower_barrier_on_the_curves_is": {"the hole's": "HSE06, DD-r²SCAN, HISS and r²SCAN"}, "the_electron's_capture_is": {"inverted": "HSE06, DD-r²SCAN, HISS and r²SCAN"}, "the_hole's_capture_is": {"inverted": "HSE06, DD-r²SCAN and HISS", "not inverted": "r²SCAN"}, "range_of_λ_among_the_hybrids_as_percent_of_its_mean": 11}, "atoms_in_HSE06": {"orbital_that_takes_the_carrier": "By Löwdin's projections at x = 0.5 and one k-point, which can make like atoms differ, it has 38% on Cu1 (mostly d), 15% on O1 (mostly p), 14% on O2 (mostly p), 12% on O4 (mostly p) and 12% on O3 (mostly p), and 1% on the half of the atoms that is furthest from the defect.", "bonds_and_near_distances_that_change_most_Å_from_+1_to_0": ["O4–Cu1 1.833 → 1.951", "O8–Cu1 2.521 → 2.406", "O4–Hf2 2.327 → 2.218", "O3–Cu1 1.825 → 1.933", "O2–Cu1 1.803 → 1.909", "O1–Cu1 1.794 → 1.897"], "columns": "atom | place at x = 0, in Å from the defect's middle | move to x = 1, in Å | moments at x = 0 and 1, in μB | Bader charges likewise", "nearest_atoms": ["Mg1 | 0.87 0.08 -0.90 | -0.04 0.01 -0.03 | 0.00 0.00 | 1.76 1.76", "Cu1 | -0.87 -0.08 0.90 | 0.09 -0.04 0.01 | 0.00 0.67 | 1.26 1.11", "O1 | -0.49 1.51 0.16 | 0.03 0.08 -0.01 | 0.00 0.08 | -1.22 -1.34", "O2 | -1.03 -0.87 -0.71 | -0.02 -0.05 -0.09 | 0.00 0.08 | -1.24 -1.36", "O3 | -1.42 -1.63 1.69 | -0.04 -0.09 0.05 | 0.00 0.07 | -1.24 -1.34", "O4 | -0.94 0.70 2.55 | 0.00 0.02 0.10 | 0.00 0.07 | -1.24 -1.34", "O5 | 1.83 -1.44 -1.82 | -0.01 0.00 0.00 | 0.00 0.00 | -1.44 -1.44", "O6 | 2.33 1.29 -1.62 | -0.01 0.00 0.00 | 0.00 0.00 | -1.46 -1.46", "O7 | -0.06 0.80 -2.55 | -0.01 0.00 -0.03 | 0.00 0.00 | -1.39 -1.40", "O8 | 1.34 -1.30 0.85 | -0.02 0.01 0.01 | 0.00 0.00 | -1.43 -1.43", "O9 | 1.90 1.29 1.15 | 0.01 0.00 0.01 | 0.00 0.00 | -1.40 -1.39", "Hf1 | -2.90 -0.29 2.60 | 0.06 0.00 -0.02 | 0.00 0.00 | 2.73 2.73", "O10 | -3.32 1.17 1.09 | 0.01 0.00 0.00 | 0.00 0.00 | -1.41 -1.41", "Hf2 | -0.18 0.09 4.66 | -0.01 0.03 -0.01 | 0.00 0.00 | 2.78 2.78"]}, "curves_in_HSE06": {"columns": "x | Q in u½Å | the cell's energy in eV above its own minimum, of Mg_Hf–Cu_i(+1) | of Mg_Hf–Cu_i(0). Brackets mark a point that the curve leaves out, as one charge's electrons are changing their state there or before it, and a dash one that wasn't obtained.", "points": ["-1.59 | -3.47 | 2.618 | 6.563", "-1.20 | -2.60 | 1.416 | 4.596", "-0.81 | -1.75 | 0.616 | 3.026", "-0.41 | -0.89 | 0.152 | 1.795", "0.00 | 0.00 | 0.000 | 0.881", "0.25 | 0.54 | 0.053 | 0.488", "0.50 | 1.09 | 0.206 | 0.213", "0.75 | 1.63 | 0.451 | 0.053", "1.00 | 2.18 | 0.778 | 0.000", "1.41 | 3.06 | 1.454 | 0.134", "1.87 | 4.06 | 2.345 | 0.590", "2.34 | 5.10 | (3.315) | 1.391", "2.86 | 6.22 | – | 2.590"]}, "host_crystal": {"primitive_cell_Å": ["5.1136 0.0000 -0.0068", "0.0000 5.1816 0.0000", "-0.8647 0.0000 5.2237"], "supercell_matrix": [[-1, 2, -1], [1, 2, 1], [2, -1, -1]], "nearest_image_Å": 12.4, "means_over_directions_in_r²SCAN": {"optical_permittivity": 4.55, "static_permittivity": 17.6, "mean_longitudinal_optical_phonon_meV": 83}, "masses_of_one_band_and_valley_in_HSE06": {"electron": {"density_of_states": 1.6, "harmonic_mean": 1.3}, "hole": {"density_of_states": 3.1, "harmonic_mean": 2.7}}}, "run_times": ["HSE06 relaxation and search for lower electronic states in our DFT code, 3 runs (145 atoms): 32 to 38 s each on one H100.", "HSE06 in our DFT code: both charges' relaxations, the points of both curves, and the searches for lower electronic states (145 atoms): 251 s on one H100.", "HSE06 relaxation of the perfect supercell, and band edges in the primitive cell, in our DFT code (144 atoms): 19 s on one H200.", "HSE06 electron–phonon couplings with the band edges in our DFT code (145 atoms): 166 s on one H100.", "DD-r²SCAN in our DFT code: both charges' relaxations, the points of both curves, and the searches for lower electronic states (145 atoms): 341 s on one H100.", "DD-r²SCAN relaxation of the perfect supercell, and band edges in the primitive cell, in our DFT code (144 atoms): 17 s on one H200.", "HISS in our DFT code: both charges' relaxations, the points of both curves, and the searches for lower electronic states (145 atoms): 404 s on one H100.", "HISS relaxation of the perfect supercell, and band edges in the primitive cell, in our DFT code (144 atoms): 49 s on one H200.", "r²SCAN in our DFT code: both charges' relaxations, the points of both curves, and the searches for lower electronic states (145 atoms): 1,776 s on 32 vCPUs (AMD EPYC 9755).", "r²SCAN relaxation of the perfect supercell, and band edges in the primitive cell, in our DFT code (144 atoms): 20 s on 32 vCPUs (AMD EPYC)."]}